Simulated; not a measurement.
{"formula": "MgGa2SnAs4", "space_group": "I-42m", "property": "point defect", "of": {"defect": "Si on Ga's site"}, "method": {"name": "r²SCAN+rVV10 supercell at one k-point, searched from several starting structures in PBEsol, corrected for its size, and set against HSE06's band edges", "program": "VASP 6.6.1, with our DFT code for the band edges and the permittivity, and pydefect 0.10.1 for the correction", "known_error": "Twenty donors' levels were 0.15 eV from measured ones on average, but the seven deeper than 0.1 eV were 0.4 off and the worst 1.4; formation energies were 0.5 eV off for Schottky and Frenkel pairs, nearly all in halides, and a like calculation of neutral oxygen vacancies was 0.8 eV off."}, "notes": ["Charges from +1 to −1 were calculated, in a supercell of 48 atoms whose images lie 10.9 Å apart. There, at one mean-value k-point, away from Γ, VASP relaxed twelve defect structures with PBEsol, and then, with r²SCAN+rVV10, the best at each charge that the defect held. A relaxation stops, often at its first step in the second functional, once it is predicted to gain under 4 meV more in the first or 8 meV in the second, and that gain is counted. One that runs out of steps may have up to 50 meV left. The size correction (after Kumagai and Oba) uses a static permittivity of 13.2 to 13.4 by axis.", "Only the nearest neighbours are listed, so longer bonds may be left out.", "The remaining notes are on the crystal's structure and ground state.", "With spin–orbit coupling a gap in r²SCAN+rVV10 is usually too narrow, so it needn't be nearer the real one than the gap without."], "caution": "Some of these results are doubtful; see the notes after them.", "structure": {"cell": {"a": 5.819, "c": 11.735}, "sites": [["Mg", "2a", 0, 0, 0], ["Ga", "4d", 0, 0.5, 0.25], ["Sn", "2b", 0, 0, 0.5], ["As", "8i", 0.2471, 0.2471, 0.1333]], "relaxed_in": "r²SCAN+rVV10", "starting_structure": "a calculated one from the Alexandria database"}, "values": {"host_band_gap_eV": 1.17, "stable_charges": [1, 0], "transition_levels": [{"charges": "+1/0", "above_valence_band_eV": 1.16, "below_conduction_band_eV": 0.01, "kind": "shallow donor"}], "formation_energy_with_fermi_level_at_valence_band_top_eV": {"+1": -0.39, "0": 0.77}, "formation_energy_with_fermi_level_in_mid_gap_eV": 0.2, "growth_for_these_energies": {"favours_the_defect": "most", "chemical_potentials_from_elements_at_0_K_eV": {"Si": -0.14, "Ga": -0.8}, "in_equilibrium_with": ["the phases into which the crystal would decompose, in its place", "solid GaAs from the Materials Project", "solid SiAs (structure by analogy)"]}}, "ground_state": {"method": "r²SCAN+rVV10", "program": "our DFT code", "energy_above_hull_meV_per_atom": 24, "magnetic_order": "none"}, "notes_on_the_results": {"notes": ["Aligned by the mean electrostatic potential, HSE06's valence-band top lies 0.17 eV below r²SCAN+rVV10's, and its conduction-band bottom 0.19 eV above r²SCAN+rVV10's, whose gap is 0.81 eV with the supercell's settings. These values leave out spin–orbit coupling, which narrows the ground state's gap by 0.10 eV. Unless it is said below, a deep level stays put while those edges move, so its depth changes by that edge's shift.", "The level (+1/0) is shallow: no deeper state of its electron was found by a search that began in PBEsol, and a hydrogen-like model with a calculated band mass of 0.086 free-electron masses binds it by under 0.01 eV.", "At a charge of +1, it has 4 As at 2.40 Å, where Ga had 4 As at 2.47 Å.", "These energies put the crystal 24 meV per atom above its competing phases of other formulas, which is within the functional's error, so it is taken as level with them, which narrows the chemical potentials' range or fixes them.", "With the Fermi level at the valence-band top, the formation energy is 2.86 eV at a charge of −1. By these runs that charge is never stable, and in a larger cell the defect may not keep it.", "With the Fermi level less than 0.39 eV above the valence-band top its energy is below zero, so it would form until it had pushed the Fermi level back.", "The remaining notes are on the crystal's structure and ground state.", "At its size, the gap in r²SCAN+rVV10 is typically 20 to 40% too narrow, by our tests, and can be under half the real one."]}, "run_times": {"this_property": ["Our DFT code, r²SCAN single point, 2 runs (8 atoms): 5 s (75 k-points) and 13 s (200 k-points) on 4 vCPUs (Intel Xeon).", "Our DFT code, r²SCAN single point with band energies, 3 runs (8 atoms): from 6 s (5×5×5 k-mesh, bands at 4 k-points) to 12 s (147 k-points, bands at 70 k-points) on 4 vCPUs, summing to 28 s.", "Our DFT code, HSE06 single point with band energies (8 atoms, 75 k-points, bands at 1 k-point): 58 s on 16 vCPUs (Intel Xeon).", "Our DFT code, r²SCAN DFPT Γ-point phonons, permittivity and Born charges with their ground state (8 atoms, 147 k-points, further k-points of its own for the field's response): 62 s on 16 vCPUs (AMD EPYC).", "pydefect, finite-size charge corrections, 11 runs: 2 to 3 s each on 4 vCPUs (Intel Xeon), summing to 23 s.", "Its runs, timed or not, include those on the perfect crystal, and any on an element, but not those behind its hull of competing phases."]}}